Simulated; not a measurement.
{"formula": "Sr2Bi2O5", "space_group": "Pnma", "property": "relaxed structure and ground state", "method": {"name": "rev-vdW-DF2", "program": "VASP 6.6.1", "in_general": "The crystal is relaxed with density functional theory in VASP, a plane-wave PAW code, using rev-vdW-DF2, a nonlocal van der Waals functional, with spin. DFT starts from a learned potential's guess (PET-MAD or PET-OMat) where that lies near the starting structure, and from the starting structure too where the guess goes far. A few collinear magnetic orders are tried wherever a moment survives, and the relaxation keeps the starting symmetry unless such an order lowers it. All this is at 0 K, for perfectly ordered crystals, without zero-point energy, spin–orbit coupling or a Hubbard U. VASP gives the energies, forces and stresses, and our own optimiser moves the atoms and the cell, with the stress corrected for the finite cutoff.", "caveats": ["Spin–orbit coupling, which is left out, may narrow this gap. In our tests on 266 insulators with bismuth, pooled over methods from PBE and r²SCAN to hybrids and G₀W₀, it took 0.45 eV off the gap in the median, and up to 1.7.", "It has also been described in Cmcm. This is the ordered structure in its subgroup Pnma."]}, "values": {"volume_Å3_per_atom": 18.95, "density_g_per_cm3": 6.55, "formation_energy_eV_per_atom": -2.102, "band_gap_eV": 2.26, "least_direct_gap_eV": 2.3, "magnetic_order": "none"}, "structure": {"cell": {"a": 14.354, "b": 6.204, "c": 7.662}, "sites": [["Sr", "4c", 0.0525, 0.25, 0.1232], ["Sr", "4c", 0.0657, 0.25, 0.6267], ["Bi", "4c", 0.3074, 0.25, 0.3668], ["Bi", "4c", 0.3147, 0.25, 0.885], ["O", "4c", 0.2539, 0.25, 0.6278], ["O", "8d", 0.0867, 0.5081, 0.3674], ["O", "8d", 0.0931, 0.5092, 0.8821]], "relaxed_in": "rev-vdW-DF2", "starting_structure": "a calculated one from the Materials Project", "before_relaxation": {"space_group": "Pnma", "cell": {"a": 14.326, "b": 6.208, "c": 7.675}, "sites": [["Sr", "4c", 0.0527, 0.25, 0.123], ["Sr", "4c", 0.0654, 0.25, 0.6266], ["Bi", "4c", 0.3068, 0.25, 0.3675], ["Bi", "4c", 0.314, 0.25, 0.884], ["O", "4c", 0.2551, 0.25, 0.6278], ["O", "8d", 0.0874, 0.5091, 0.3671], ["O", "8d", 0.0938, 0.5101, 0.882]]}}, "notes_on_the_results": {"notes": ["Relaxed Sr₂Bi₂O₅: space group Pnma, 36 atoms in the primitive cell, 18.95 Å³ per atom, 6.55 g/cm³", "Neighbours: Sr1 has 6 O (2 at 2.51, 2 at 2.52 and 2 at 2.57 Å) [distorted SrO₆ trigonal prism]. Sr2 has 7 O at 2.56 to 2.70 Å. Bi1 and Bi2 have 3 O at 2.07 to 2.16 Å [BiO₃ trigonal pyramid]. O1 has 2 Bi at 2.14 and 2.16 Å (135° apart) and 1 Sr at 2.70 Å. O2 and O3 have 1 Bi at 2.07 Å and 3 Sr at 2.51 to 2.65 Å. The shortest Sr–Bi distance is 3.52 Å, Bi–Bi 3.57 Å and Sr–Sr 3.81 Å.", "Formation energy: −2.102 eV per atom, from fcc Sr (space group Fm-3m), rhombohedral Bi (space group R-3m) and O₂ molecules.", "Magnetism: no moments survive from a start with parallel spins.", "Band gap (rev-vdW-DF2): 2.26 eV, indirect, from Γ to a point near k = (0, 0.27, 0). At their nearest, the two edges' k-points lie 0.27 Å⁻¹ apart. The least direct gap is 2.30 eV, at a point near k = (0, 0.2, 0). Spin–orbit coupling, which is left out, may narrow this gap. In our tests on 266 insulators with bismuth, pooled over methods from PBE and r²SCAN to hybrids and G₀W₀, it took 0.45 eV off the gap in the median, and up to 1.7. Here k is in the reciprocal axes of the conventional cell."]}, "run_times": {"this_calculation": ["The learned potential PET-MAD, first guess at the structure, which DFT may not use (36 atoms): 17 s on 4 vCPUs (Intel Xeon).", "VASP, rev-vdW-DF2 single point, 2 runs (36 atoms): 6.0 min (36 k-points) and 8.9 min (8 k-points, spin-polarised, light settings) on 32 vCPUs.", "The learned potential PET-OMat, finite-difference Hessian to precondition DFT's relaxation (36 atoms): 11 s on 4 vCPUs (Intel Xeon).", "VASP, rev-vdW-DF2 relaxation (36 atoms, 8 k-points, 5 steps): 12 min on 32 vCPUs (AMD EPYC).", "VASP, rev-vdW-DF2 single point with band energies (36 atoms, 18 k-points, bands at 56 k-points): 17 min on 32 vCPUs (AMD EPYC).", "Together these used 23 vCPU-hours."]}}